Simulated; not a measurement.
{"formula": "CuZnF4", "space_group": "I-4", "property": "band gap", "method": {"name": "HSE06, without phonons or spin–orbit coupling", "program": "dft", "known_error": "In our tests on 44 magnetic insulators of 3d metals, HSE06 missed the measured gap, mostly an edge of absorption, by 0.7 eV on average, and was usually too wide."}, "notes": ["The least direct gap is taken within one spin.", "Excitations within a partly filled d shell can absorb light far below this gap.", "Coordinates of k are in the reciprocal axes of the conventional cell.", "The remaining notes are on the crystal's structure and ground state.", "r²SCAN can choose the wrong magnetic order, or give one to a crystal that really has none."], "caution": "The crystal's structure or ground state is in some doubt; see the notes after the results.", "structure": {"cell": {"a": 5.832, "c": 5.131}, "sites": [["Cu", "2a", 0, 0, 0], ["Zn", "2c", 0, 0.5, 0.25], ["F", "8g", 0.1501, 0.2836, 0.0276]], "relaxed_in": "r²SCAN", "starting_structure": "a calculated one from the Alexandria database"}, "values": {"band_gap_eV": 5.36, "gap_type": "between opposite spins", "valence_top_at": "Γ", "conduction_bottom_at": "zone-boundary point k = (0.5, 0.5, 0)", "least_direct_gap_eV": 5.78, "least_direct_gap_at": "zone-boundary point k = (0.5, 0.5, 0)", "sizes_of_the_largest_moments_within_atomic_spheres_μB": {"Cu": 0.8}}, "ground_state": {"method": "r²SCAN", "program": "dft", "energy_above_hull_meV_per_atom": 148, "band_gap_eV": 2.44, "magnetic_order": "ferromagnetic", "kind_of_order_is_decided_in_this_method": false}, "notes_on_the_results": {"notes": ["The valence top is in the majority spin, and the conduction bottom in the other.", "The remaining notes are on the crystal's structure and ground state.", "Another structure of this formula, one from the Materials Project in space group C2/c, lies 114 meV per atom below the crystal.", "The magnetic order is undecided, since the lowest states are too close to rank with confidence."]}, "run_times": {"this_property": ["HSE06 single point with band energies (6 atoms, 108 k-points, bands at 3 k-points, spin-polarised): 13 s on 16 vCPUs (AMD EPYC)."]}}